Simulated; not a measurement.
{"step": "Ti(NH)I3* → TiI3* + NH*", "face": "TiN(100)", "about": "Part of a network of reactions for the thermal atomic layer deposition of TiN on itself. The slab was cut from the crystal at rev-vdW-DF2's lattice (a = 4.230 Å), and is 6.4 Å thick, with its lowest 50% of atoms held and N and Ti outermost. In rev-vdW-DF2 it had the lowest surface energy of 6 endings with the film's own formula, of 6 low-index faces that aren't polar, each in its smallest cell. In rev-vdW-DF2's tests of this slab with Cl, CO and an adatom, a finer k-mesh than the energies' moved an energy of adsorption by up to 0.03 eV (1.4%), a wider cell (where the site was the same) by 0.010 eV (0.5%), and more held layers by 0.12 eV (6.2%), where the percentages are of those energies' mean size. Its low work function can bring the program's warning of density in the vacuum, but 7.5 Å more vacuum moved the energies of NH₃, NH₂ and Br by under 0.001 eV (0.1% of their binding). Vibrations are taken on a rigid slab, so by the reduced mass the stretch of a bond to one of its N, other than H's, can be a quarter or more too low.", "method": "Plane-wave PAW DFT in our DFT code. rev-vdW-DF2 made the structures and vibrations, from starts that learned potentials proposed, and r²SCAN+rVV10, optB88-vdW and RPBE are single points on those structures. optB88-vdW is close kin to rev-vdW-DF2, so their agreement shows little, and RPBE has no dispersion, so it binds large fragments too weakly. A star marks what is adsorbed. Each fragment is alone in its cell on a clean face, where a film that grows is crowded and rough. Energies are electronic, with no zero-point energy unless they say so. The slab is Ti48N48, with its lowest 48 atoms held, in a cell of 1.07 nm² by 22.5 Å, with a dipole correction. Its k-mesh is 2×2 shifted for structures and 3×3 for energies, which are extrapolated from a Gaussian smearing of 0.2 eV. Each energy had a search for lower electronic states. rev-vdW-DF2's also tested for a magnet, and the other methods have spin only where it found one. Wavenumbers are with the slab held still, so by the reduced mass the stretch of a bond to one of its atoms is too low, by up to about half where that atom is much the lighter. Reactants and products are each at their lowest found, and apart, from runs that aren't among those timed here. Atoms count as bonded within 1.22 times the sum of their covalent radii plus 0.1 Å, and hollows of different stacking aren't told apart.", "search": "The learned potential PET-MAD began 18 scans and 40 guesses with the bonds half made, and refined the lowest, which it also tried at 24 other places. Another learned potential climbed from 32 copies of the lowest tops. DFT tried 1 of the lowest paths, and a lower one may exist. Moves between sites and conformers are taken to be faster than the step. One calculator jumped between all these structures, which is the likely cause of any warning on its trajectory's energy.", "known_errors": ["Against 15 barriers of small molecules on Ru, Rh, Ir and NiAl, derived from measurements (three are those of functionals that match molecular beams, one of them RPBE), the mean absolute error was 0.41 eV (46% of the mean size) in rev-vdW-DF2, 0.50 (55%) in r²SCAN+rVV10, 0.35 (39%) in optB88-vdW and 0.16 (18%) in RPBE. On average rev-vdW-DF2 put the 7 from the gas 0.56 eV (77%) too low, the 5 splittings on the surface 0.29 eV (31%) too low and the 3 recombinations 0.28 eV (22%) too high. In rev-vdW-DF2, 29 differences between them of over 0.2 eV (0.87 on average) were 58% off, and 86% had the right sign. So rev-vdW-DF2 missed our pass mark (0.2 eV and 25%, with differences under 50% off and 85% right in sign). RPBE met it. Trends between faces are barely tested. No measured case had a halogen, a precursor or a large ligand, or was on Mo or a silicide.", "In all 26 whole reactions that were checked against tabulated enthalpies (of metal halides, carbonyls and RuO₄), all four methods put the way from the gaseous precursor to the film too far uphill, by a mean 1.6 to 1.9 eV a molecule (47% to 57% of the mean size). Their spread doesn't show this error, and how it's shared among the steps is unknown.", "A random 162 steps were searched again on PET-MAD alone, about three times as hard and from another seed. In rev-vdW-DF2 its top was over 0.1 eV lower (about 14% of a typical barrier) in 24, and that much higher in 11. Only 10 of the lower ones were converged saddles that lead to the products, and those were at most 0.5 eV lower.", "As a test of the program alone, VASP made r²SCAN+rVV10 single points on the same structures for 1099 steps of smaller fragments without spin. Its barriers differed from our DFT code's by a mean 0.004 eV (0.6% of their mean size), and by at most 0.03."], "outcome": "The top is a saddle that was converged on DFT's forces, with a negative curvature along its mode. DFT relaxations from its two sides gave the structures before and after it. Those could stop at 0.05 eV/Å, so either may be a shelf and no true minimum.", "top_above_the_reactants_eV": {"rev-vdW-DF2": 2.62, "r²SCAN+rVV10": 2.77, "optB88-vdW": 2.58, "RPBE": 2.54, "range": "0.23 eV, 9% of their mean size (0.19 eV without RPBE)"}, "reaction_energy_eV": {"rev-vdW-DF2": 2.01, "r²SCAN+rVV10": 1.94, "optB88-vdW": 1.94, "RPBE": 1.66, "range": "0.35 eV, 19% of their mean size (0.07 eV without RPBE)", "signs": "agree"}, "rates": {"about": "By transition-state theory, at kT/h over the highest in free energy of the top and the two sides, with no tunnelling, diffusion or count of equivalent paths. Where two fragments meet, a constant is per site, and is to be multiplied by both coverages. The adsorbate's atoms vibrate harmonically on a rigid slab, with imaginary modes and those under 50 cm⁻¹ raised to that, which understates the entropy of what is loosely bound.", "°C": [200, 300, 400], "forward": {"rev-vdW-DF2_zero_point_change_to_the_top_eV": -0.04, "rev-vdW-DF2_prefactor_over_the_top_at_300_°C_per_s": "1.4e+13", "log10_rate_constant_per_s": {"rev-vdW-DF2": [-14.4, -9.5, -6.1], "r²SCAN+rVV10": [-16.0, -10.8, -7.2], "optB88-vdW": [-13.9, -9.2, -5.8], "RPBE": [-13.5, -8.8, -5.5], "range": [2.5, 2.0, 1.7], "range_without_RPBE": [2.1, 1.6, 1.4]}}, "backward": {"rev-vdW-DF2_zero_point_change_to_the_top_eV": -0.02, "rev-vdW-DF2_prefactor_over_the_top_at_300_°C_per_s": "2.1e+12", "log10_rate_constant_per_s": {"rev-vdW-DF2": [6.1, 7.2, 7.9], "r²SCAN+rVV10": [3.7, 5.2, 6.3], "optB88-vdW": [5.7, 6.9, 7.7], "RPBE": [3.1, 4.7, 5.9], "range": [3.0, 2.5, 2.0], "range_without_RPBE": [2.4, 2.0, 1.6]}}}, "in_rev-vdW-DF2": {"apart": {"Ti(NH)I3*": "Ti to 1 N and 4 Ti; I to 1 Ti (×3); N to 1 Ti", "TiI3*": "Ti to 1 N and 4 Ti; I to 1 Ti (×3)", "NH*": "N to 1 Ti"}, "along_the_path": {"before": {"eV_against_the_top_on_the_structures_mesh": -2.65, "parting_Ti1–N5_Å": 1.83, "bonded": "Ti to 1 N and 4 Ti; I to 1 Ti (×3); N to 1 Ti"}, "top": {"eV_against_the_top_on_the_structures_mesh": 0.0, "parting_Ti1–N5_Å": 3.63, "bonded": "Ti to 1 N and 4 Ti; I to 1 Ti (×3); N to 2 Ti"}, "after": {"eV_against_the_top_on_the_structures_mesh": -0.52, "parting_Ti1–N5_Å": 4.93, "bonded": "Ti to 1 N and 4 Ti; I to 1 Ti (×3); N to 1 Ti"}}, "at_the_top": {"bonds_to_the_slab_Å": {"Ti1–N(s)": [1.95], "Ti1–Ti(s)": [3.0, 3.03, 3.04, 3.09], "I2–Ti(s)": [2.9], "I3–Ti(s)": [3.04], "I4–Ti(s)": [2.94], "N5–Ti(s)": [1.84, 2.48]}, "own_bonds_Å": {"Ti1–I2": 2.72, "Ti1–I3": 2.69, "Ti1–I4": 2.68, "N5–H6": 1.03}, "bader_charge_e": -1.07, "bader_charges_e": {"Ti1": 1.41, "I2": -0.54, "I3": -0.56, "I4": -0.52, "N5": -1.2, "H6": 0.33}, "work_function_eV": {"clean": 3.17, "with_it": 4.28}, "d_band_centre_of_the_bonded_atoms_when_clean_eV": 0.79, "largest_move_of_a_slab_atom_Å": 0.47, "wavenumbers_cm-1": "149i 30 36 43 55 67 75 80 86 120 193 245 273 299 406 577 606 3357", "structure_Å": "Ti1 0.00 0.00 2.07; I2 -0.40 2.58 2.84; I3 2.54 -0.12 2.94; I4 -2.43 -0.81 2.86; N5 -0.50 -3.58 1.81; H6 0.18 -3.84 2.53; Ti(s) -2.09 -0.41 -0.04; Ti(s) -0.34 2.16 -0.03; Ti(s) 2.23 0.42 -0.04; Ti(s) 0.45 -2.18 0.00; N(s) 0.06 0.00 0.12; Ti(s) -1.10 -4.45 0.30"}}, "run_times": ["a search for a fragment's poses with the learned potential PET-MAD (102 atoms): 435 s on 16 vCPUs (AMD EPYC).", "a search for a step's saddles with the learned potential PET-MAD (102 atoms): 1,165 s on 16 vCPUs (AMD EPYC).", "rev-vdW-DF2 search for a saddle and its ends in our DFT code, with the learned potential PET-MAD choosing the steps, 2 runs (102 atoms): 842 to 957 s each on 16 vCPUs (AMD EPYC, Intel Xeon).", "rev-vdW-DF2 relaxation of a slab in our DFT code (96 atoms): 72 s on 16 vCPUs (Intel Xeon).", "rev-vdW-DF2 single point on a slab in our DFT code, with a search for lower electronic states, 3 runs (96 to 102 atoms): 50 to 791 s each on 16 vCPUs (AMD EPYC, Intel Xeon).", "r²SCAN+rVV10 single point on a slab in our DFT code, with a search for lower electronic states, 2 runs (96 to 102 atoms): 131 to 304 s each on 16 vCPUs (AMD EPYC, Intel Xeon).", "optB88-vdW single point on a slab in our DFT code, with a search for lower electronic states, 2 runs (96 to 102 atoms): 105 to 150 s each on 16 vCPUs (Intel Xeon).", "RPBE single point on a slab in our DFT code, with a search for lower electronic states, 2 runs (96 to 102 atoms): 47 to 98 s each on 16 vCPUs (Intel Xeon).", "searches for saddles and their ends with a learned potential, and not DFT (102 atoms): 18 s on one shared H100.", "rev-vdW-DF2 force constants of an adsorbate by finite differences in our DFT code (102 atoms): 440 s on 16 vCPUs (AMD EPYC)."]}